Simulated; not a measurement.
{"formula": "RuPdP", "space_group": "F-43m", "property": "electron–phonon coupling and superconductivity", "method": {"name": "Harmonic phonons and their coupling to the electrons by linear response in r²SCAN, without spin–orbit coupling, and then the isotropic Eliashberg equations, with an assumed μ* of 0.13, the conventional value (arXiv:cond-mat/9604124), which we take at the phonons' root mean square energy", "program": "dft", "known_error": "In our tests on 39 superconductors it gave 0.3 to 5.5 times the measured transition temperature, and typically 1.3 times, on 20 its λ was typically 1.5 times the value inferred from experiment, and a few metals that hardly superconduct, or don't, got transitions of up to 12 K."}, "notes": ["The mesh of phonons stands for a supercell 12 Å wide. The electrons' smearing of 0.4 eV, with which the phonons were calculated, can hide a weak charge-density wave. For the sums over the Fermi surface, the phonons and their coupling were interpolated onto a much denser mesh.", "A transition temperature of zero means that none was found down to 0.1 K."], "caution": "Some of these results are doubtful; see the notes after them.", "values": {"electron_phonon_coupling_lambda": 0.2, "lambda_by_the_element_that_moves": {"Ru": 0.07, "Pd": 0.08, "P": 0.05}, "three_lowest_branches_share_of_lambda_percent": 54, "most_strongly_coupled_share_of_the_zone_that_gives_half_of_lambda_percent": 44, "superconducting_temperature_K": 0.0, "superconducting_temperature_at_other_mu_star_K": {"0.10": 0, "0.16": 0}, "superconducting_temperature_anisotropic_K": 0.0, "sommerfeld_coefficient_with_phonon_enhancement_mJ_per_K2_per_mol_of_formula_units": 3.1, "states_of_both_spins_at_fermi_level_per_eV_per_atom": 0.37, "plasma_energy_eV": 6.3, "root_mean_square_fermi_speed_1e6_m_per_s": 0.77, "coupling_weighted_logarithmic_mean_phonon_energy_meV": 20, "coupling_weighted_root_mean_square_phonon_energy_meV": 26, "lambda_times_mean_square_phonon_energy_meV2": 140, "phonon_energy_below_which_half_of_lambda_lies_meV": 20, "highest_phonon_energy_meV": 50}, "structure": {"cell": {"a": 5.558}, "sites": [["Ru", "4a", 0, 0, 0], ["Pd", "4b", 0.5, 0.5, 0.5], ["P", "4c", 0.25, 0.25, 0.25]], "relaxed_in": "r²SCAN", "starting_structure": "a calculated one from the Alexandria database"}, "ground_state": {"method": "r²SCAN", "program": "dft", "energy_above_hull_meV_per_atom": 61, "magnetic_order": "none"}, "notes_on_the_results": {"notes": ["With an eighth of the points on the mesh for the Fermi surface, λ comes out within 1%. The full mesh's density of states is within 3% of the converged one. The phonons' own mesh wasn't refined. The phonons were calculated directly at none of the wavevectors that would double the primitive cell, so an instability there could be missed.", "The remaining notes are on the crystal's structure and ground state.", "The crystal lies 61 meV per atom above another structure of this formula, one from our own calculations in space group P4/nmm."]}, "run_times": {"this_property": ["r²SCAN single point (3 atoms, 6×6×6 k-mesh): 4 s on 4 vCPUs (Intel Xeon).", "r²SCAN relaxation, 2 runs (3 atoms, 2 steps): 5 s (1,024 k-points) and 8 s (17×17×17 k-mesh) on 4 vCPUs (Intel Xeon).", "r²SCAN DFPT electron–phonon coupling with its ground state, Boltzmann resistivity and Eliashberg equations (3 atoms, 9×9×9 k-mesh, 3×3×3 q-mesh, 26×26×26 fine k- and q-mesh): 4.1 min on 16 vCPUs (Intel Xeon).", "Together these used 66 vCPU-minutes."]}}